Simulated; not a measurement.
{"formula": "ScZr2TiBi2", "space_group": "I4mm", "property": "plasma frequency and Fermi velocity", "method": {"name": "r²SCAN", "program": "The DFT code and BoltzTraP2 26.3.1", "known_error": "In our tests on 28 metals, its plasma frequencies missed the measured ones by 13% in the median and were mostly too high, most of all in the magnets Fe and FeSn, at 1.7 and 2.6 times the measured."}, "notes": ["BoltzTraP2 interpolated the bands from 808 irreducible k-points. The sums over the Fermi surface are at 300 K, without spin–orbit coupling. The plasma frequency is Drude's, unscreened. All electrons are taken to have one mean free path λ, which isn't calculated. Correlations that make electrons heavier are left out.", "These are the figures of the magnetic order that is given, and can change much with that order.", "The remaining notes are on the crystal's structure and ground state.", "r²SCAN can give a metal moments that are too large, or that the real one lacks, and can choose the wrong order."], "values": {"plasma_frequency_eV": 2.3, "rms_fermi_velocity_1e5_m_per_s": 2.4, "resistivity_times_mean_free_path_1e-16_ohm_m2": 24.7, "lowest_plasma_frequency_eV": 1.26, "highest_plasma_frequency_eV": 2.67, "resistivity_times_mean_free_path_along_best_axis_1e-16_ohm_m2": 18.6, "resistivity_times_mean_free_path_along_worst_axis_1e-16_ohm_m2": 70.2}, "structure": {"cell": {"a": 4.269, "c": 15.657}, "sites": [["Sc", "2a", 0, 0, 0], ["Zr", "4b", 0, 0.5, 0.172], ["Ti", "2a", 0, 0, 0.3266], ["Bi", "2a", 0, 0, 0.5225], ["Bi", "2a", 0, 0, 0.8144]], "relaxed_in": "r²SCAN", "starting_structure": "a calculated one from the Open Quantum Materials Database"}, "ground_state": {"method": "r²SCAN", "program": "dft", "energy_above_hull_meV_per_atom": 85, "magnetic_order": "antiferromagnetic"}, "notes_on_the_results": {"notes": ["The plasma frequency is 2.67 eV in the ab plane and 1.26 along c, with a root mean square of 2.30. On their own k-mesh, these sums have 0.84 states per eV and atom at the Fermi level.", "The resistivity times λ is 18.6 × 10⁻¹⁶ Ω m² in the ab plane and 70.2 along c, with a harmonic mean of 24.7."]}, "run_times": {"this_property": ["r²SCAN single point with band energies, 8 runs (12 atoms, 320 k-points, spin-polarised): from 50 s (bands at 60 k-points) to 4.7 min (bands at 320 k-points) on 16 vCPUs, summing to 15 min.", "BoltzTraP2, band interpolation and Boltzmann transport, 4 runs (12 atoms, 16 bands): from 5 s (60 irreducible k-points) to 9 s (808 irreducible k-points) on 4 vCPUs (AMD EPYC), summing to 25 s.", "Together these used 4.1 vCPU-hours."]}}